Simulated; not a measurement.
{"title": "A matched pair for the selective deposition of Ru: RuO₄, with iPrOH as the inhibitor, on TiN(100) and on SiO₂", "precursor": "RuO₄ [ruthenium tetroxide]", "inhibitor": "iPrOH [isopropanol]", "co-reactant": "H₂ [hydrogen]", "series": ["Selective deposition: each precursor, after iPrOH [isopropanol], on two surfaces. The first is bare TiN(100), and the second is amorphous SiO₂ with 4.1 OH per nm²", "Selective deposition: RuO₄ [ruthenium tetroxide], after each inhibitor, on two surfaces. The first is bare TiN(100), and the second is amorphous SiO₂ with 4.1 OH per nm²"], "method": "Plane-wave PAW DFT, on periodic slabs. Learned potentials quenched any glass and proposed the poses and paths, and r²SCAN+rVV10 refined the lowest, so it gives the structures, bond lengths and charges. The other functionals' energies are single points on those structures, with hybrids only where the slab has a gap. A lower pose or path may exist, and only a few sorts of first reaction were searched. On a layer those were up to three sorts at what is left of the surface, and one attack on the inhibitor.", "known_errors": "Such calculations failed our test of whether they predict a measured selectivity. A kinetic rule, which we fixed beforehand, turned their energies into a call of growth on one surface, on the other, or with no selectivity. It was right for 22 of 50 published cases (44%), where always saying “no selectivity” is right for 25. Of the 25 selective cases it got 6 and had 3 backwards, and it called 9 of the other 25 selective. Where all the functionals agreed it was right for 19 of 38. On 24 further cases it got 11, as does that same guess. This tests the slabs, the energies and that rule together, and says nothing of any one energy's accuracy. The simpler comparisons of rates that are given here weren't tested themselves, and neither they nor the methods' agreement should be read as a forecast of whether or where a film grows. Each surface is one small, ideal patch, which is taken to stay as it is. A rate is that of the most reactive site that was found, however scarce, so a face with few such sites can seem as reactive as one with many. Steps, grain boundaries, dirt, later reactions, the precursor's decomposition in the gas and the growth of nuclei are left out, so a ratio of first steps' rates isn't a film's selectivity. This method's transition states missed our check against measurements: r²SCAN+rVV10 put 18 of 19, mostly of small molecules on silicon and metals, lower against the gas than experiments do, and was off by 0.38 eV on average (76% of their mean size, or 3.7 decades in a rate at 250 °C), and rev-vdW-DF2 by 0.30 eV (59%). A second check judged r²SCAN+rVV10's mean errors by pass marks that we fixed beforehand. Its measurements are mostly of small molecules, and its desorptions mostly of weakly bound ones, near 200 K. The 55 free-energy barriers to desorption from metals were 22% off, mostly too high, which passes, but is no better than guessing one value for all (rev-vdW-DF2 was 30% off, mostly too low, and misses). Without Au and Ag r²SCAN+rVV10's error is 32%, which would miss. The 31 on bare oxides and graphite were 18% off, which passes (rev-vdW-DF2 was 29% off, and misses). The 20 prefactors of desorption were 1.5 decades off, mostly too high, which only just passes, but is no better than guessing one value for all. The 16 free-energy barriers to a first reaction on metals were 26% off, mostly too low, which misses (rev-vdW-DF2 was 26% off, mostly too low, and misses). The 14 free-energy barriers to a layer's decomposition on metals were 51% off, mostly too high, which misses, and is no better than guessing one value for all (rev-vdW-DF2 was 50% off, and misses). The worst was four times too high, in a perfect layer that left its fragments no free site, and 3 more layers gave no value. The 10 chances that a precursor reacts at a collision were 4.2 decades off, too high in 8, which misses, and is no better than guessing one value for all (rev-vdW-DF2 was 4.0 decades off, too high in 8, and misses). About half of those references are our estimates from the dose that saturates a face, whereas the calculation is for its best site. The 12 chances that H₂ or CH₄ reacts at a collision with a metal were 1.6 decades off, too high in 12, which passes (rev-vdW-DF2 was 1.0 decades off, too high in 10, and passes). The 43 full layers' densities were 27% off, which misses. On metals the outcome was right for 42 of 43 molecules that react on heating, and 18 of 27 that leave whole, which misses. Another 5 of its slowest cases hadn't ended. No rate was checked for a precursor of Mo, Ru or Hf, on a native oxide, or for any precursor on a layer. The SiO₂ slab isn't in its lowest form. The values here count from the slab as it was prepared, unless they say otherwise.", "definitions": "Energies are electronic ones, in eV, with no zero-point term. A binding energy, a top and a reaction energy count from the surface and the molecule apart, and are negative where they lie lower. A reaction's top is its highest saddle, or what stands in for one, and its products may lie higher still. Its barrier is that top above the whole molecule's bound state, as it's given. No barrier was searched between that state and the gas or a path's start, so the desorption barrier is taken as the binding's size. A reaction's values are those of the site where its path was followed, and its product may lie lower at another. A table of the fastest reaction's rates takes each method's own fastest at each temperature. But on a layer each reaction's way in from the gas was followed too, and gives the top where it's the harder step. A layer's loss counts from the intact layer, with any co-reactant apart. It's that of one of the better-held molecules, so a weaker one may go sooner, and the last ones later. A method that has no value for it is given r²SCAN+rVV10's in the fates. Those and the uptakes are a freshly dosed layer's, before any co-reactant. A star marks what is bound to the surface, and ·H a molecule or ligand that has taken up a hydrogen.", "rates": {"about": "Rates are by transition-state theory, from each named method's energies on r²SCAN+rVV10's structures, with a value for each temperature. The spread is the range of the methods' logarithms. rev-vdW-DF2 and optB88-vdW are close kin, so their agreement shows little. Gases are ideal, with their translation, rigid rotation, symmetry number and spin. Calculated vibrations are r²SCAN+rVV10's harmonic ones, of the whole molecule and of the surface's light atoms that it engages. A small imaginary one counts as real, and any under 50 cm⁻¹ is raised to that. Vibrations from the clean face are r²SCAN+rVV10's harmonic ones for the same sort of state without the inhibitor, so they leave out any entropy that crowding takes. Estimated vibrations come from a rule of ours, which turns a gas's rigid motions into soft vibrations and is fitted to calculated ones, so their prefactors are only typical ones. On 919 calculated states, most of them outside that fit, it misses the free energy's thermal part by 12% on average (about 13-fold in a rate at 280 °C), and by far more with bulky ligands, so it's shifted to match a like calculated state where there is one. Every site is taken to cover 0.2 nm², to match the calculated one, to ignore its neighbours and to trap each molecule that strikes it while it's empty. Desorption follows from that by detailed balance. “At once” marks a constant over kT/h, about 10¹³ s⁻¹, where this theory fails and no spread is given. A reaction's rate is how fast an unreacted site is converted for good, if that were its only reaction. A product can fall back until its by-product leaves, or until a further step uses it up, which is assumed to take a second. Only the time that a site spends unreacted is counted, so a rate can exceed that step's. A layer's group that leaves as a molecule counts as lost only once it's in the gas. An H atom that splits off an arriving molecule on a metal is assumed not to return. The rate includes the wait for a molecule, so it can't exceed the collisions, and methods that all reach that limit may still differ on the barrier. Tunnelling, other conformers and a weakly bound molecule's free gliding are left out, so the spread isn't the whole error. These are single steps on an ideal face, and not rates of growth.", "celsius": [150, 250, 350], "pressures_Pa": {"precursor": 10, "inhibitor": 100, "co-reactant": 100}}, "surfaces": {"TiN(100)": {"is": "bare TiN(100)", "work_function_eV": {"r²SCAN+rVV10": 2.79}}, "SiO₂": {"is": "amorphous SiO₂ with 4.1 OH per nm²", "note": "This is one patch of 1.5 nm² of one glass, whose sites differ from each other and from other patches'. It has strained small rings, and hollows about 5 Å deep.", "slab's_band_edges_from_the_vacuum_eV": {"r²SCAN+rVV10": {"highest_filled": -8.15, "lowest_empty": -1.93}, "HSE06-D3(BJ)": {"highest_filled": -9.09, "lowest_empty": -1.75}}}}, "precursor_on_the_clean_surfaces": {"TiN(100)": {"cell": "1.16 nm², 104 atoms before the gas, 3×3 k-points and 540 eV", "doubts": ["Some of these results are doubtful; see the notes after them."], "whole_molecule": {"held_by": "4 bonds between its O and the face's Ti and 1 bond between its Ru and the face's N", "shortest_distances_Å": {"its O to the face's Ti": 1.73, "its Ru to the face's N": 1.98}, "its_most_stretched_bond": "Ru–O, by 22%", "bader_charge_of_the_bound_molecule_e": -2.63, "binding_energy_eV": {"r²SCAN+rVV10": -8.75, "rev-vdW-DF2": -7.29, "optB88-vdW": -7.72, "spread": "1.46 eV (17%)"}, "vibrations": "calculated", "desorption": {"log10_prefactor_per_second_at_250_C": 17.5, "log10_rate_constant_per_second": {"r²SCAN+rVV10": [-85.8, -66.1, -52.7], "rev-vdW-DF2": [-68.4, -51.9, -40.8], "optB88-vdW": [-73.5, -56.1, -44.3], "spread": [17.4, 14.2, 11.9]}}}, "fastest_reaction_by_r²SCAN+rVV10_at_250_C": {"equation": "RuO₄ → RuO₂* + O* + O*, in which further bonds part too", "doubts": ["Some of these results are doubtful; see the notes after them."], "sort": "scission of its Ru–O bond", "lengths_at_its_top_Å": {"Ru–O, parting": 2.93}, "bader_charge_of_the_gas's_atoms_at_its_end_e": -3.13, "reaction_energy_eV": {"r²SCAN+rVV10": -7.85, "rev-vdW-DF2": -6.43, "optB88-vdW": -6.95, "spread": "1.42 eV (18%)"}, "vibrations": "calculated", "log10_prefactor_per_second_at_250_C": 12.9, "notes_on_the_results": {"doubts": ["By r²SCAN+rVV10 at 250 °C its product mostly falls back, so its rate rests on the assumed further step, and would be higher if that is quicker.", "One of its bonds parts where no saddle was located, so its saddle is that of another stage.", "Bonds other than its own changed too, and the energies include that."]}}, "notes_on_the_results": {"doubts": ["The bound molecule has a bond far longer than in the gas (Ru–O, by 22%), so it's only loosely called whole."]}}, "SiO₂": {"cell": "1.45 nm², 101 atoms before the gas, 1×1 k-points and 540 eV", "whole_molecule": {"held_by": "no bond or hydrogen bond, going by distances", "shortest_distances_Å": {"its Ru to the face's O": 3.24}, "bader_charge_of_the_bound_molecule_e": -0.02, "binding_energy_eV": {"r²SCAN+rVV10": -0.64, "rev-vdW-DF2": -0.49, "optB88-vdW": -0.7, "HSE06-D3(BJ)": -0.7, "ωB97M-V": -0.62, "spread": "0.21 eV (33%)"}, "vibrations": "calculated", "desorption": {"log10_prefactor_per_second_at_250_C": 15.2, "log10_rate_constant_per_second": {"r²SCAN+rVV10": [8.9, 10.1, 10.9], "rev-vdW-DF2": [10.6, 11.5, 12.1], "optB88-vdW": [8.2, 9.5, 10.4], "HSE06-D3(BJ)": [8.2, 9.6, 10.5], "ωB97M-V": [9.1, 10.3, 11.1], "spread": [2.4, 2.0, 1.7]}}}, "fastest_reaction_by_r²SCAN+rVV10_at_250_C": {"equation": "O–H* + RuO₄ → O–RuO₃(OH)*", "doubts": ["Some of these results are doubtful; see the notes after them."], "sort": "addition of the face's O–H to its oxo ligand", "lengths_at_its_top_Å": {"O–H, parting": 1.39, "H–O, forming": 1.07, "Ru–O, forming": 2.22}, "bader_charge_of_the_gas's_atoms_at_its_end_e": -0.1, "reaction_energy_eV": {"r²SCAN+rVV10": 0.51, "rev-vdW-DF2": 0.62, "optB88-vdW": 0.41, "HSE06-D3(BJ)": 0.64, "ωB97M-V": 0.67, "spread": "0.26 eV (51%)"}, "vibrations": "calculated", "log10_prefactor_per_second_at_250_C": 11.0, "notes_on_the_results": {"doubts": ["By r²SCAN+rVV10 at 250 °C its product mostly falls back, so its rate rests on the assumed further step, and would be higher if that is quicker."]}}}}, "inhibitor_on_the_clean_surfaces": {"TiN(100)": {"cell": "1.16 nm², 104 atoms before the gas, 3×3 k-points and 540 eV", "doubts": ["Some of these results are doubtful; see the notes after them."], "whole_molecule": {"held_by": "1 bond between its O and the face's Ti and 1 hydrogen bond between its H and the face's N", "shortest_distances_Å": {"its O to the face's Ti": 2.26, "its H to the face's N": 2.25}, "bader_charge_of_the_bound_molecule_e": -0.03, "binding_energy_eV": {"r²SCAN+rVV10": -0.95, "rev-vdW-DF2": -0.82, "optB88-vdW": -0.92, "spread": "0.13 eV (14%)"}, "vibrations": "calculated", "desorption": {"log10_prefactor_per_second_at_250_C": 16.8, "log10_rate_constant_per_second": {"r²SCAN+rVV10": [6.8, 8.7, 10.0], "rev-vdW-DF2": [8.3, 9.9, 11.0], "optB88-vdW": [7.1, 8.9, 10.2], "spread": [1.5, 1.2, 1.0]}}}, "fastest_reaction_by_r²SCAN+rVV10_at_250_C": {"equation": "iPrOH → OiPr* + H*, by O–H scission, with the H going to the face's N", "doubts": ["Some of these results are doubtful; see the notes after them."], "sort": "scission of its O–H bond at the face's N", "lengths_at_its_top_Å": {"O–H, parting": 1.27, "H–N, forming": 1.26}, "bader_charge_of_the_gas's_atoms_at_its_end_e": -0.27, "vibrations": "calculated", "log10_prefactor_per_second_at_250_C": 12.8, "notes_on_the_results": {"doubts": ["By r²SCAN+rVV10 at 250 °C its H could return within a second, so its rate holds only if that H is carried off."]}}, "other_reactions": [{"equation": "iPrOH → C₃H₇O* + H*, by C–H scission, with the H going to the face's N", "notes_on_the_results": {"doubts": ["At 250 °C its product mostly falls back."]}}, {"equation": "iPrOH → C₃H₇O* + H*, by C–H scission, on the face's metal atoms", "doubts": ["Some of these results are doubtful; see the notes after them."], "notes_on_the_results": {"doubts": ["Its reaction energy is that of a lower form of the product, to which no way was calculated."]}}], "notes_on_the_results": {"doubts": ["The program warned of the electronic state or energy of the bound molecule (density in vacuum)."]}}, "SiO₂": {"cell": "1.45 nm², 101 atoms before the gas, 1×1 k-points and 540 eV", "whole_molecule": {"held_by": "1 hydrogen bond between its O and the face's H and 1 hydrogen bond between its H and the face's O", "shortest_distances_Å": {"its O to the face's H": 1.59, "its H to the face's O": 1.89}, "bader_charge_of_the_bound_molecule_e": 0.05, "binding_energy_eV": {"r²SCAN+rVV10": -1.09, "rev-vdW-DF2": -1.05, "optB88-vdW": -1.22, "HSE06-D3(BJ)": -1.11, "ωB97M-V": -1.06, "spread": "0.17 eV (16%)"}, "vibrations": "calculated", "desorption": {"log10_prefactor_per_second_at_250_C": 17.3, "log10_rate_constant_per_second": {"r²SCAN+rVV10": [7.8, 9.3], "rev-vdW-DF2": [5.9, 8.1, 9.6], "optB88-vdW": [3.9, 6.5, 8.2], "HSE06-D3(BJ)": [5.2, 7.5, 9.1], "ωB97M-V": [5.8, 8.0, 9.5]}}}, "fastest_reaction_by_r²SCAN+rVV10_at_250_C": {"equation": "OH* + iPrOH → OiPr* + H₂O", "sort": "condensation of its O–H with the face's O–H group", "lengths_at_its_top_Å": {"O–H, parting": 1.16, "Si–O, forming": 1.79, "H–O, forming": 1.2}, "reaction_energy_with_the_by_product_in_the_gas_eV": {"r²SCAN+rVV10": -0.15, "rev-vdW-DF2": -0.14, "optB88-vdW": -0.22, "HSE06-D3(BJ)": -0.16, "ωB97M-V": -0.19, "spread": "0.08 eV (53%)"}, "desorption_barrier_of_the_by_product_eV": "The products lie under 0.1 eV higher apart than where the path ended, which may be a strained state.", "vibrations": "calculated", "log10_prefactor_per_second_at_250_C": 11.5}, "other_reactions": [{"equation": "iPrOH → OiPr* + H*, by O–H scission, opening one of the face's Si–O bonds", "doubts": ["Some of these results are doubtful; see the notes after them."], "notes_on_the_results": {"doubts": ["At 250 °C its product mostly falls back.", "A stretch of its way has no located saddle, and a higher one may lie there.", "A path with a saddle 0.37 eV lower was passed over, for its poorer product or its other stages."]}}]}}, "inhibitor_layers": {"TiN(100)": {"form": "a layer of C₃H₇O from iPrOH, held by O–Ti bonds (iPrOH → C₃H₇O* + ½ H₂)", "doubts": ["Some of these results are doubtful; see the notes after them."], "molecules_in_the_cell": 9, "molecules_per_nm2": 5.0, "bonds_to_the_face": {"O–Ti": {"for_each_molecule": 1.0, "mean_Å": 1.83}}, "share_of_the_face_hidden_from_above": 0.98, "widest_opening_from_above_Å": 0.6, "widest_opening_with_one_missing_Å": 2.5, "energy_of_adding_the_first_eV": {"r²SCAN+rVV10": -1.5, "rev-vdW-DF2": -1.26, "optB88-vdW": -1.45, "spread": "0.24 eV (16%)"}, "loss_by_heat": {"equation": "C₃H₇O* → C₃H₇* + O*", "doubts": ["Some of these results are doubtful; see the notes after them."], "vibrations": "calculated and estimated", "log10_rate_of_crossing_its_top_per_molecule_per_second": {"r²SCAN+rVV10": [-5.8, -2.1, 0.4], "rev-vdW-DF2": [-6.8, -2.9, -0.2], "optB88-vdW": [-1.8, 0.7]}, "notes_on_the_results": {"doubts": ["By r²SCAN+rVV10 at 250 °C its product mostly falls back, so its rate of crossing is an upper limit on its decomposing by this path.", "In C₃H₇O* → C₃H₇* + O* nothing was followed to the gas. Its products lie where the path ended, which may be far above their lowest places. So the molecule may decompose nearly as fast as it crosses that top."]}}, "loss_by_H₂": {"equation": "C₃H₇O* + H₂ → iPrOH + H*", "note": "In r²SCAN+rVV10 its top is crossed far faster than this, and the rate is set by the escape of what leaves.", "reaction_energy_with_the_by_product_adsorbed_eV": {"r²SCAN+rVV10": 0.64, "rev-vdW-DF2": 0.63, "optB88-vdW": 0.68, "spread": "0.05 eV (8%)"}, "reaction_energy_with_the_by_product_in_the_gas_eV": {"r²SCAN+rVV10": 1.73, "rev-vdW-DF2": 1.49, "optB88-vdW": 1.72, "spread": "0.24 eV (14%)"}, "vibrations": "calculated", "log10_rate_per_molecule_per_second": {"r²SCAN+rVV10": [-12.1, -8.1], "rev-vdW-DF2": [-9.3, -5.8, -3.5], "optB88-vdW": [-12.1, -8.0]}, "notes_on_the_results": {"doubts": ["This is of H₂'s binding. No bound state of the whole molecule was found."]}}, "notes_on_the_results": {"doubts": ["The program warned of the cell with 4 molecules (density in vacuum).", "The program warned of the cell with 5 molecules (density in vacuum).", "The program warned of the cell with 6 molecules (density in vacuum).", "The program warned of the cell with 7 molecules (density in vacuum).", "The program warned of the cell with 8 molecules (density in vacuum).", "The program warned of the cell with 9 molecules (density in vacuum).", "The program warned of the layer with a hole (density in vacuum)."]}}, "SiO₂": {"form": "a layer of C₃H₇O and H from iPrOH, held by O–Si bonds, in which each molecule has opened one of the face's own bonds (iPrOH → C₃H₇O* + H*)", "doubts": ["Some of these results are doubtful; see the notes after them."], "molecules_in_the_cell": 2, "molecules_per_nm2": 1.4, "height_Å": 3.8, "bonds_to_the_face": {"O–Si": {"for_each_molecule": 1.0, "mean_Å": 1.61}}, "hydrogen_bonds": {"the face's O–H to its O": {"for_each_molecule": 0.5, "mean_Å": 1.75}}, "share_of_the_face_hidden_from_above": 0.33, "widest_opening_from_above_Å": 7.3, "widest_opening_with_one_missing_Å": 10.6, "face's_protons_left_in_the_cell": {"O–H": 8}, "energy_of_adding_the_first_eV": {"r²SCAN+rVV10": -1.43, "rev-vdW-DF2": -1.35, "optB88-vdW": -1.52, "HSE06-D3(BJ)": -1.41, "ωB97M-V": -1.42, "spread": "0.17 eV (12%)"}, "notes_on_the_results": {"doubts": ["By r²SCAN+rVV10 this form wouldn't be taken up in 100 s at 100 Pa and then stay for a second, between 100 and 300 °C, so the layer may not form.", "The layer that we call full hides 33% of the face, not counting the face's own groups, and has an opening 7.3 Å wide. One more molecule can be added, and only our criterion on its energy stops the layer there.", "Its first molecule's energy is -1.43 eV in r²SCAN+rVV10, where the separate calculation of its reactions on the clean face gave -0.89, at another site or in another pose or cell.", "The layer with a hole lies 0.8 eV above the best packing of as many molecules, and one of its face's atoms is 3.2 Å from its place on the clean face. So the hole may be more reactive than a site that was never filled."]}}}, "precursor_on_a_full_layer": {"TiN(100)": {"note": "These take the layer as given, though r²SCAN+rVV10 doesn't show it to stay at 350 °C.", "cell": "1.78 nm², with 259 atoms in the slab and its layer, 2×2 k-points and a cutoff of 540 eV", "not_searched": ["No further reaction was searched, since in the learned potential the precursor reacts freely with the face itself."], "whole_molecule": {"held_by": "bonding of its O to the face's Ti, bonding of its Ru to an inhibitor's O and bonding of its Ru to the face's N", "shortest_distances_Å": {"its O to the face's Ti": 1.73}, "height_of_its_Ru_above_the_undisturbed_layer's_highest_heavy_atom_Å": -2.2, "bader_charge_of_the_bound_molecule_e": -1.88, "binding_energy_eV": {"r²SCAN+rVV10": -5.04, "rev-vdW-DF2": -3.79, "optB88-vdW": -4.13, "spread": "1.25 eV (25%)"}, "vibrations": "estimated", "desorption": {"log10_prefactor_per_second_at_250_C": 17.8, "log10_rate_constant_per_second": {"r²SCAN+rVV10": [-42.0, -30.5, -22.8], "rev-vdW-DF2": [-27.0, -18.4, -12.6], "optB88-vdW": [-31.2, -21.8, -15.4], "spread": [15.0, 12.1, 10.2]}}}}, "SiO₂": "It wasn't calculated, since this layer isn't shown to stay at any of these temperatures, by any of the methods."}, "precursor_on_a_layer_with_one_molecule_missing": {"TiN(100)": {"note": "These take the layer as given, though r²SCAN+rVV10 doesn't show it to stay at 350 °C.", "cell": "1.78 nm², with 248 atoms in the slab and its layer, 2×2 k-points and a cutoff of 540 eV", "not_searched": ["No further reaction was searched, since in the learned potential the precursor reacts freely with the face itself."], "whole_molecule": "No adsorbed state in which it stays whole is given.", "fastest_reaction_by_r²SCAN+rVV10_at_250_C": {"equation": "RuO₄ → RuO₃* + O*", "doubts": ["Some of these results are doubtful; see the notes after them."], "sort": "scission of its Ru–O bond", "reaction_energy_eV": {"r²SCAN+rVV10": -8.4, "rev-vdW-DF2": -6.89, "optB88-vdW": -7.35, "spread": "1.51 eV (18%)"}, "vibrations": "from the clean face", "notes_on_the_results": {"doubts": ["A constrained structure stands in for its transition state, so its rate is rough.", "No top was located before its product, and none is given. A constrained structure beyond that product stands in for one in its rates, which would be about the same without it.", "Other bonds changed too, or an inhibitor was pushed up, and the energies include that."]}}, "other_reactions": [{"equation": "RuO₄ → its products* (Ru–O parted)", "doubts": ["Some of these results are doubtful; see the notes after them."], "r²SCAN+rVV10": {"reaction_energy_eV": -8.43}, "notes_on_the_results": {"doubts": ["No barrier was found.", "That nothing hinders its way from the gas is the learned potential's finding alone."]}}], "notes_on_the_results": {"doubts": ["No sound bound state of the whole precursor was found, but a pose reacted as DFT relaxed it."]}}, "SiO₂": "It wasn't calculated, since this layer isn't shown to stay at any of these temperatures, by any of the methods."}, "comparison": {"about": "These are calculated steps on ideal slabs, and no forecast of whether or where a film grows, even where the methods agree. A rule that we built on such steps called 22 of 50 published cases of selective deposition rightly (44%), where always saying “no selectivity” gets 25. What follows comes from the same states as the rates above. The precursor's uptake is how often an empty site gains it for at least a second. Where the bound molecule stays that long, every collision is assumed to count, less any that a calculated saddle before that state turns back. Otherwise it's the collisions times the chance of its likeliest reaction that leaves its central atom there. It has a range where a product can fall back or carry that atom off, or where the whole molecule, if it ignored its neighbours, would fill most sites but leaves within a second, as the further step that uses that state up takes a second or no time. Where r²SCAN+rVV10 has a by-product leave within that second, its calculated exit is the further step, and gives no range. By our own criterion the inhibitor stays where a lone molecule takes the layer's form within 100 s at 100 Pa, and then can't return to the gas within a second. A form that loses an H to a metal, or an acidic one to a bare metallic nitride's N or a metal's adsorbed O (whose hop to the metal is assumed), stays instead unless it's over 0.2 eV uphill in free energy, with that H adsorbed or gone as H₂ at 0.1 Pa, and always where we lack the H's energy. The layer is then taken to be complete, unless heat removes one of its molecules, or takes one over the top of a scission on a metal (other than a β hydrogen's), within a second, which may only thin it, and the precursor then has no rate. Nor has it where a form that wouldn't last crosses such a top, or loses one of two fragments other than H, sooner than it returns to the gas. Otherwise, where no form stays the surface is taken to be clean, though a few molecules may still break there, and where only another form does, whose layer wasn't calculated, the precursor has no rate. A layer is full by our own cut-off on what a further molecule gains, and a missing molecule's site is as it was before the inhibitor came. Further bonds, cross-links and reactions of a molecule's leftover ligands are left out, and only a few sorts of loss were searched. A form that has given off a by-product is assumed not to return, though on a hydroxylated oxide it might, by taking a neighbouring OH's proton.", "the_inhibitor's_fate": {"TiN(100)": {"r²SCAN+rVV10": ["stays", "stays", "may decompose"], "rev-vdW-DF2": ["stays", "stays", "stays"], "optB88-vdW": ["stays", "stays", "may decompose"]}, "SiO₂": {"r²SCAN+rVV10": ["doesn't stay by the paths that were found", "doesn't stay by the paths that were found", "has no known fate (its layer's energies and a lone molecule's disagree)"], "rev-vdW-DF2": ["doesn't stay by the paths that were found", "doesn't stay by the paths that were found", "has no known fate (its layer's energies and a lone molecule's disagree)"], "optB88-vdW": ["doesn't stay by the paths that were found", "has no known fate (its layer's energies and a lone molecule's disagree)", "has no known fate (its layer's energies and a lone molecule's disagree)"], "HSE06-D3(BJ)": ["doesn't stay by the paths that were found", "doesn't stay by the paths that were found", "doesn't stay by the paths that were found"], "ωB97M-V": ["doesn't stay by the paths that were found", "doesn't stay by the paths that were found", "doesn't stay by the paths that were found"]}}, "log10_of_the_precursor's_uptake_on_TiN(100)_over_that_on_SiO₂": {"without the inhibitor": {"r²SCAN+rVV10": ["11.3 to 23.4", "10.0 to 22.0", "9.1 to 21.1"], "rev-vdW-DF2": ["12.2 to 24.7", "10.7 to 23.1", "9.6 to 21.9"], "optB88-vdW": ["10.1 to 22.2", "9.0 to 21.1", "8.2 to 20.3"], "spread": [2.5, 2.0, 1.6]}}, "at_250_C": {"without the inhibitor": "By r²SCAN+rVV10, on TiN(100) the precursor binds by 8.8 eV and stays, and is assumed to be taken up at every collision, which is an upper limit, as any barrier on its way in is left out. On TiN(100) its bound state already has a bond far longer than in the gas, and so is partly reacted. On SiO₂ the precursor is taken up by reacting (O–H* + RuO₄ → O–RuO₃(OH)*), at under 10^-10 s⁻¹, or at about 10^-6 s⁻¹ if that product, which can fall back, is used up at once. Its calculated uptake is at least tenfold faster on TiN(100) by all 3 methods."}}, "run_times": {"about": "Measured hours of all the calculations that this pair draws on, most of which other records share. A card is a GPU.", "programs": ["dft", "dft", "PET-MAD-S 1.6.0", "dft-python", "simple-dftd3 1.7"], "r²SCAN+rVV10": {"core_hours": 2427.2}, "rev-vdW-DF2": {"core_hours": 180.32}, "optB88-vdW": {"core_hours": 210.9}, "HSE06-D3(BJ)": {"core_hours": 6.9, "card_hours": 0.07}, "ωB97M-V": {"core_hours": 10.0, "card_hours": 0.13}, "searches, and other runs": {"core_hours": 829.02, "card_hours": 0.2}}}